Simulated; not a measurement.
{"formula": "Mn4ZnC2As", "space_group": "P-6m2", "property": "Bader charges", "method": {"name": "r²SCAN, with Bader's analysis of the density", "program": "our DFT code", "known_error": "In our tests on over 100 crystals, our DFT code's and VASP's mean charges of an element differed by 0.01 e in the median, and by about 0.3 e at most, in perchlorates, where our DFT code's match a calculation with all the electrons."}, "notes": ["Sites are numbered by element in the order of the structure's list, and are given only where an element's atoms differ by 0.05 e or more.", "A Bader charge is not an oxidation state: in a salt it's usually smaller, and in an alloy it also counts how the atoms share the space.", "Our own script averages the atoms' charges, and gives any maximum of the density on a bond between two like atoms of a non-metal or metalloid to those atoms.", "Electrons between the atoms, as in an electride, count as an atom's unless the density has a maximum there.", "The remaining notes are on the crystal's structure and ground state.", "r²SCAN can give a metal moments that are too large, or that the real one lacks, and can choose the wrong order."], "caution": "The crystal's structure or ground state is in some doubt; see the notes after the results.", "values": {"mean_charges_e": {"Mn": 0.9, "Zn": -0.19, "C": -1.39, "As": -0.62}, "charges_of_unlike_sites_e": {"Mn1": 0.97, "Mn2": 0.83}, "mean_basin_volumes_Å3": {"Mn": 9.5, "Zn": 16.2, "C": 9.9, "As": 16.7}}, "structure": {"cell": {"a": 2.986, "c": 11.757}, "sites": [["Mn", "2g", 0, 0, 0.348], ["Mn", "2h", "1/3", "2/3", 0.1749], ["Zn", "1a", 0, 0, 0], ["C", "2i", "2/3", "1/3", 0.2524], ["As", "1d", "1/3", "2/3", 0.5]], "relaxed_in": "r²SCAN", "starting_structure": "a calculated one from the Open Quantum Materials Database"}, "ground_state": {"method": "r²SCAN", "program": "our DFT code", "energy_above_hull_meV_per_atom": 148, "magnetic_order": "antiferromagnetic", "kind_of_order_is_decided_in_this_method": false}, "notes_on_the_results": {"notes": ["The remaining notes are on the crystal's structure and ground state.", "The magnetic order is undecided, since the lowest states are too close to rank with confidence.", "Against the structure on which the magnetic orders were first compared, the lowest one's relaxation strains the crystal by up to 2.0% and shifts atoms by up to 0.04 Å."]}, "run_times": {"this_property": ["Our DFT code, r²SCAN single point with Bader charges (16 atoms, 867 k-points, spin-polarised): 73 s on 16 vCPUs (Intel Xeon)."]}}